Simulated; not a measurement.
{"formula": "Hf2TaFe3", "space_group": "P4/mmm", "property": "magnetic ground state among collinear orders", "method": {"name": "r²SCAN", "program": "dft", "known_error": "On metals of V to Ni other than oxides and halides in our tests, it told rightly whether a magnet has a net moment or is an antiferromagnet in 82 of 96, made strong magnets' net moments 14% too large on average, and gave moments to 13 of 22 that have no magnetic order. Its competing phases and elements may have used any of our builds. Put on one zero, their energies agreed within 0.13 meV per atom in nine of ten, but about one magnetic run in fifty ended in another state."}, "notes": ["The moments are spins alone, and a site's is that within a sphere whose radius is about 0.4 of its atom's shortest bond.", "A label such as Fe1 counts that element's sites, in the structure's order.", "The values with spin–orbit coupling rest on a further run, with no atom moved and the spins started along c. All the others leave it out.", "r²SCAN puts the magnetic metals Cr, Fe and Co too low in energy beside many of their compounds, so one that has been made can seem unstable, most of all where that element is among its competing phases.", "Plain r²SCAN's moments in the antiferromagnetic metals that we tested were about right where the measured ones are large, but 1 to 2 μB too high where those are about 2 μB or less. Plain r²SCAN also gives moments, small or large, to many metals that have no magnetic order."], "caution": "Some of these results are doubtful; see the notes after them.", "values": {"magnetic_order": "antiferromagnetic", "kind_of_order_is_decided_in_this_method": true, "net_moment_μB_per_formula_unit": 0.0, "site_moments_μB": {"Fe1": [1.15, -1.15], "Fe2": [1.37, -1.37]}, "with_spin_orbit": {"sizes_of_spin_moments_μB": {"Fe": {"from": 1.16, "to": 1.37}}}, "without_it_on_the_same_k_points": {"sizes_of_spin_moments_μB": {"Fe": {"from": 1.18, "to": 1.36}}}, "list_of_orders": [{"order": "the ground state's order (spins opposed in none of the Fe2–Fe2 pairs at 2.94 Å, half of the Fe1–Fe1 pairs at 3.10 Å and none of the Fe1–Fe2 pairs at 3.22 Å)", "energy_meV_per_magnetic_atom": -18.4}, {"order": "spins opposed in all of the Fe2–Fe2 pairs at 2.94 Å, none of the Fe1–Fe1 pairs at 3.10 Å and all of the Fe1–Fe2 pairs at 3.22 Å", "energy_meV_per_magnetic_atom": -5.3}, {"order": "parallel spins (0.4 to 1.3 μB on Fe)", "energy_meV_per_magnetic_atom": 0}]}, "structure": {"cell": {"a": 3.096, "c": 9.44}, "sites": [["Hf", "2g", 0, 0, 0.3328], ["Ta", "1a", 0, 0, 0], ["Fe", "1d", 0.5, 0.5, 0.5], ["Fe", "2h", 0.5, 0.5, 0.156]], "relaxed_in": "r²SCAN", "starting_structure": "a calculated one from the Alexandria database"}, "ground_state": {"method": "r²SCAN", "program": "dft", "energy_above_hull_meV_per_atom": 87}, "notes_on_the_results": {"notes": ["By their coarse meshes of k-points, the list's energies can be several meV off.", "Spins are parallel out to 2.95 Å, and opposed in half of the Fe1–Fe1 pairs at 3.10 Å and in half of the Fe2–Fe2 pairs at 3.10 Å. The spins form alternating (100) layers, 3.1 Å apart.", "This is the lowest state found from 20 collinear starts. The list's distances and energies, per Fe, are from rougher runs with fewer k-points, on the structure relaxed from parallel spins. With the full k-points, and relaxed only where that promised a gain, this state lies 24 meV per Fe below parallel spins. The list leaves out further states, from 0.0 up.", "In its magnetic order, a distortion strains the crystal by up to 1.0%, which is averaged out in the structure that is given."]}}